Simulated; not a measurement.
{"formula": "AgRhS2", "space_group": "P2_1/m", "property": "spin–orbit splittings at the band edges", "method": {"name": "r²SCAN with spin–orbit coupling", "program": "dft", "known_error": "In our tests on 11 semiconductors with no atom heavier than tellurium, r²SCAN's split-off energies were typically 5% under the measured ones (in Carrier and Wei, arXiv:cond-mat/0403409), while its gaps are usually too narrow, and its spin splittings have had only one test against measurement (Sakano et al., arXiv:1205.3005)."}, "notes": ["The bands, and so the gap, were made self-consistent with spin–orbit coupling, with no atom moved.", "The crystal has an inversion, which with time reversal keeps every level twofold, so no band's spins are split.", "Coordinates of k are in the reciprocal axes of the conventional cell.", "The remaining notes are on the crystal's structure and ground state.", "r²SCAN puts Cu's and Ag's filled d levels too high, so such a compound's gap is typically 0.6 to 1.1 eV too narrow, and can close."], "structure": {"cell": {"a": 6.127, "b": 3.534, "c": 7.43, "beta": 105.97}, "sites": [["Ag", "2e", 0.2211, 0.25, 0.001], ["Rh", "2e", 0.7501, 0.25, 0.4971], ["S", "2e", 0.1362, 0.25, 0.6691], ["S", "2e", 0.3576, 0.25, 0.333]], "relaxed_in": "r²SCAN", "starting_structure": "a calculated one from the Open Quantum Materials Database"}, "values": {"r²SCAN_gap_without_the_coupling_eV": 0.9, "r²SCAN_gap_with_the_coupling_eV": 0.88, "valence_top_at": "near k = (0.17, 0.15, −0.51)", "conduction_bottom_at": "near k = (0.3, 0.31, −0.4)", "valence_spin_splitting_meV": 0, "valence_spin_splitting_coefficient_α_eV_Å": 0, "conduction_spin_splitting_meV": 0, "conduction_spin_splitting_coefficient_α_eV_Å": 0}, "ground_state": {"method": "r²SCAN", "program": "dft", "energy_above_hull_meV_per_atom": 0, "magnetic_order": "none"}, "notes_on_the_results": {"notes": ["Without the coupling, neither edge is a threefold level that lies clear of the other bands, so no split-off energy is given."]}, "run_times": {"this_property": ["r²SCAN+SOC single point with band energies (8 atoms, 60 k-points, with a search for the band edges over many further k-points): 10 s on 16 vCPUs (AMD EPYC)."]}}